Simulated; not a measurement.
{"formula": "AgPdSe3", "space_group": "C2/m", "property": "electric field gradients and quadrupole couplings", "method": {"name": "r²SCAN", "program": "dft", "known_error": "In our tests on 74 crystals, 83 quadrupole couplings of various elements lay typically 10% from the measured ones, and within 25% four times in five, though small ones can be far off."}, "notes": ["The gradients are for atoms at rest. Vzz is the tensor's principal value of largest size. A site's number counts its element's sites in the structure's order."], "caution": "Some of these results are doubtful; see the notes after them.", "structure": {"cell": {"a": 6.96, "b": 12.258, "c": 5.915, "beta": 119.73}, "sites": [["Ag", "4i", 0.1237, 0, 0.2871], ["Pd", "4g", 0, 0.3329, 0], ["Se", "4i", 0.4841, 0, 0.2381], ["Se", "8j", 0.0784, 0.1877, 0.7383]], "relaxed_in": "r²SCAN", "starting_structure": "a calculated one from the Alexandria database"}, "values": {"sites": {"Ag": {"Vzz_1e21_V_per_m2": 5.83, "asymmetry": 0.07, "Vzz_axis": "at 73° to its shortest bond (to Se)"}, "Pd": {"Vzz_1e21_V_per_m2": null}, "Se1": {"Vzz_1e21_V_per_m2": -29.5, "asymmetry": 0.62}, "Se2": {"Vzz_1e21_V_per_m2": 35.5, "asymmetry": 0.57}}}, "ground_state": {"method": "r²SCAN", "program": "dft", "energy_above_hull_meV_per_atom": 60, "magnetic_order": "none"}, "notes_on_the_results": {"notes": ["In 10²¹ V/m², Vzz comes out as +2.53 (asymmetry 0.35) at Pd. That isn't given as a value, since it's what is left of large parts that cancel, on which our codes have disagreed.", "By Löwdin's projections, Ag's d orbitals hold 9.86 electrons, and dxy + dx²−y² − (dxz + dyz)/2 − dz² is 0.00, with z along the axis of Vzz. These counts move charge from anions to cations, so they compare only between sites with like neighbours, and to about 0.03 electron. A positive imbalance makes Vzz more positive, but uneven p orbitals, which aren't counted, often outweigh it.", "At Se1 and Se2, a coarser mesh of k-points may change the gradient by up to a quarter, or by 0.04 × 10²¹ V/m² where it is small."]}, "run_times": {"this_property": ["r²SCAN single point with electric field gradients, 2 runs (10 atoms): 16 s (891 k-points) and 36 s (2,016 k-points) on 16 vCPUs (AMD EPYC).", "r²SCAN single point (10 atoms, 384 k-points): 13 s on 16 vCPUs (AMD EPYC).", "Together these used 17 vCPU-minutes."]}}